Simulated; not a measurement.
{"formula": "CoTiO3", "space_group": "R-3", "property": "Raman spectrum", "method": {"name": "harmonic modes at Γ, from force constants by displacements in r²SCAN+U", "program": "The DFT code, with our own scripts for the modes and their symmetries", "known_error": "In our tests on 11 magnets with a gap, ten of them with a U, half of 62 measured Raman lines were met within 1.2%, and nine in ten within 3.8%."}, "notes": ["Only a few kinds of bond are examined in naming a mode's motion, so it may also stretch others.", "Scattering by magnons is left out.", "The remaining notes are on the crystal's structure and ground state.", "In our tests on oxides, the gap in r²SCAN with a U missed measured ones by 0.5 eV on average, and was about as often too wide as too narrow.", "r²SCAN+U can choose the wrong magnetic order, or give one to a crystal that really has none."], "structure": {"cell": {"a": 5.08, "c": 13.896}, "sites": [["Co", "6c", 0, 0, 0.1432], ["Ti", "6c", 0, 0, 0.3546], ["O", "18f", 0.0183, 0.3719, 0.9208]], "relaxed_in": "r²SCAN+U (U = 2.3 eV on Co and 1.4 eV on Ti)", "starting_structure": "a measured one from the Crystallography Open Database"}, "values": {"lines_allowed_by_symmetry": 10, "strongest_line_cm-1": null, "strongest_line_percent_of_area": null, "strongest_line_efficiency_1e-9_per_cm_per_sr": null, "total_efficiency_1e-9_per_cm_per_sr": null, "lines": [{"frequency_cm-1": 166, "symmetry": "Ag", "kinetic_energy_and_motion": "Co 87%"}, {"frequency_cm-1": 213, "symmetry": "Eg", "kinetic_energy_and_motion": "Co 89%"}, {"frequency_cm-1": 244, "symmetry": "Ag", "kinetic_energy_and_motion": "Ti 86%"}, {"frequency_cm-1": 272, "symmetry": "Eg", "kinetic_energy_and_motion": "O 93%"}, {"frequency_cm-1": 335, "symmetry": "Eg", "kinetic_energy_and_motion": "Ti 53%, O 44%; stretches Ti–O"}, {"frequency_cm-1": 385, "symmetry": "Ag", "kinetic_energy_and_motion": "O 99%"}, {"frequency_cm-1": 466, "symmetry": "Eg", "kinetic_energy_and_motion": "O 68%, Ti 28%"}, {"frequency_cm-1": 478, "symmetry": "Ag", "kinetic_energy_and_motion": "O 99%; stretches Ti–O"}, {"frequency_cm-1": 606, "symmetry": "Eg", "kinetic_energy_and_motion": "O 88%; stretches Ti–O"}, {"frequency_cm-1": 694, "symmetry": "Ag", "kinetic_energy_and_motion": "O 99%; stretches Ti–O"}], "optical_modes_by_where_symmetry_allows_them": {"Raman": "5Ag + 5Eg", "infrared": "4Au + 4Eu"}}, "measured": ["The measured highest Raman-active phonon that isn't an LO mode is 693 cm⁻¹, at room temperature, by Raman scattering, on a single crystal (Dubrovin et al., arXiv:2008.05237, 2020).", "A measured frequency includes anharmonicity, which a harmonic one leaves out, and a mode that the measurement doesn't see can lie higher."], "ground_state": {"method": "r²SCAN+U", "program": "dft", "energy_above_hull_meV_per_atom": 0, "magnetic_order": "antiferromagnetic"}, "notes_on_the_results": {"notes": ["This crystal's measured lines, matched by symmetry and order, are from Dubrovin et al. (arXiv:2008.05237) and from Dubrovin et al. (arXiv:2008.05237; at 300 K).", "The lines' areas aren't calculated. The DFT code gives a magnet's only in a GGA, and in PBEsol without a U this one has no gap, or almost none.", "A separate calculation of its harmonic spectrum, by frozen waves, found no imaginary mode at its own wavevectors."]}, "run_times": {"this_property": ["r²SCAN+U finite-difference Γ-point phonons with their ground state (20 atoms, 81 k-points, spin-polarised): 2.6 min on 16 vCPUs (AMD EPYC).", "PBEsol single point (20 atoms, 49 k-points, spin-polarised): 9 s on 4 vCPUs (AMD EPYC).", "Together these used 42 vCPU-minutes."]}}